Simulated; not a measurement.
{"formula": "AuGa2", "space_group": "Fm-3m", "property": "relaxed structure and ground state", "method": {"name": "r²SCANh", "program": "dft", "in_general": "The crystal is relaxed with density functional theory in a plane-wave PAW code, using r²SCANh, a hybrid of r²SCAN with a tenth of exact exchange, with spin. DFT starts from a learned potential's guess (PET-MAD or PET-OMat) where that lies near the starting structure, and from the starting structure too where the guess goes far. A few collinear magnetic orders are tried wherever a moment survives, and the relaxation keeps the starting symmetry unless such an order lowers it. All this is at 0 K, for perfectly ordered crystals, without zero-point energy, spin–orbit coupling, a Hubbard U or long-range dispersion forces. Here r²SCAN relaxes each crystal first and searches its magnetic orders. r²SCANh then relaxes it again on a coarser k-mesh, and its energy is corrected to the usual mesh by the change that r²SCAN shows between the two. That leaves an error of about 2 meV per atom in an insulator, and up to 20 in a metal. Where both functionals give a crystal no moments and a gap of over 0.15 eV, and r²SCAN shows that the coarser mesh displaces its structure, that is corrected in the same way."}, "notes": ["r²SCANh began from r²SCAN's result, and ran on a coarser k-mesh. Its energy is corrected to the usual mesh by the change that r²SCAN shows between the two, which in a metal leaves it uncertain by 5 to 20 meV per atom."], "values": {"volume_Å3_per_atom": 18.64, "density_g_per_cm3": 9.99, "formation_energy_eV_per_atom": -0.227, "band_gap_eV": 0.0, "magnetic_order": "none"}, "structure": {"cell": {"a": 6.07}, "sites": [["Au", "4a", 0, 0, 0], ["Ga", "8c", 0.25, 0.25, 0.25]], "relaxed_in": "r²SCANh", "starting_structure": "a measured one from the Crystallography Open Database", "before_relaxation": {"space_group": "Fm-3m", "cell": {"a": 6.063}, "sites": [["Au", "4a", 0, 0, 0], ["Ga", "8c", 0.25, 0.25, 0.25]]}}, "measured": ["Measured at an unlisted temperature: a = 6.063 Å (Wyckoff, Crystal Structures, volume 1, 1963; COD 9009000). The relaxed volume is 0.3% larger."], "notes_on_the_results": {"notes": ["Relaxed AuGa₂: space group Fm-3m, 3 atoms in the primitive cell, 18.64 Å³ per atom, 9.99 g/cm³", "Neighbours: Au has 8 Ga at 2.63 Å [cube]. Ga has 4 Au at 2.63 Å and 6 Ga at 3.03 Å.", "Formation energy: −0.227 eV per atom, from fcc Au (space group Fm-3m) and α-Ga (space group Cmce).", "Magnetism: no moments. No lower state with moments came from a search in r²SCAN.", "r²SCAN had relaxed the crystal to 18.91 Å³ per atom.", "Band gap (r²SCANh): none, so it is a metal."]}, "run_times": {"this_calculation": ["r²SCAN single point, 6 runs (3 atoms): from 3 s (8×8×8 k-mesh, spin-polarised, light settings) to 7 s (16×16×16 k-mesh) on 4 vCPUs, summing to 28 s.", "r²SCAN relaxation, 2 runs (3 atoms, 5 steps): 3 s (9×9×9 k-mesh) and 14 s (16×16×16 k-mesh) on 4 vCPUs.", "r²SCANh relaxation (3 atoms, 7×7×7 k-mesh, 5 steps): 42 s on 16 vCPUs (AMD EPYC).", "Together these used 14 vCPU-minutes."]}}